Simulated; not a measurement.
{"formula": "La2NiSiN", "space_group": "P2_1/m", "property": "plasma frequency and Fermi velocity", "method": {"name": "r²SCAN", "program": "The DFT code and BoltzTraP2 26.3.1", "known_error": "In our tests on 28 metals, its plasma frequencies missed the measured ones by 13% in the median and were mostly too high, most of all in the magnets Fe and FeSn, at 1.7 and 2.6 times the measured."}, "notes": ["BoltzTraP2 interpolated the bands from 750 irreducible k-points. The sums over the Fermi surface are at 300 K, without spin–orbit coupling. The plasma frequency is Drude's, unscreened. All electrons are taken to have one mean free path λ, which isn't calculated. Correlations that make electrons heavier are left out."], "structure": {"cell": {"a": 6.547, "b": 3.891, "c": 8.52, "beta": 108.33}, "sites": [["La", "2e", 0.2095, 0.25, 0.3867], ["La", "2e", 0.2201, 0.25, 0.9635], ["Ni", "2e", 0.5313, 0.25, 0.7549], ["Si", "2e", 0.6721, 0.25, 0.3031], ["N", "2e", 0.8354, 0.25, 0.8351]], "relaxed_in": "r²SCAN", "starting_structure": "a calculated one from the Alexandria database"}, "values": {"plasma_frequency_eV": 2.27, "rms_fermi_velocity_1e5_m_per_s": 2.82, "resistivity_times_mean_free_path_1e-16_ohm_m2": 30.2, "lowest_plasma_frequency_eV": 1.2, "highest_plasma_frequency_eV": 3.5, "resistivity_times_mean_free_path_along_best_axis_1e-16_ohm_m2": 13.7, "resistivity_times_mean_free_path_along_worst_axis_1e-16_ohm_m2": 87.8}, "ground_state": {"method": "r²SCAN", "program": "dft", "energy_above_hull_meV_per_atom": 92, "magnetic_order": "none"}, "notes_on_the_results": {"notes": ["The plasma frequency is 3.50 eV along b, 1.34 at 2° from a and 1.20 at 2° from the normal to the ab plane, with a root mean square of 2.27. On their own k-mesh, these sums have 0.51 states per eV and atom at the Fermi level.", "The resistivity times λ is 13.7 × 10⁻¹⁶ Ω m² along b, 68.1 at 3° from a and 87.8 at 3° from the normal to the ab plane, with a harmonic mean of 30.2."]}, "run_times": {"this_property": ["r²SCAN single point with band energies, 5 runs (10 atoms, 200 k-points): from 16 s (bands at 109 k-points) to 67 s (bands at 750 k-points) on 16 vCPUs (Intel Xeon), summing to 2.6 min.", "BoltzTraP2, band interpolation and Boltzmann transport, 3 runs (10 atoms, 7 bands): from 2 s (109 irreducible k-points) to 5 s (750 irreducible k-points) on 4 vCPUs (AMD EPYC), summing to 9 s.", "Together these used 43 vCPU-minutes."]}}